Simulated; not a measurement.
{"formula": "CuZn3O(PO4)2", "space_group": "C2/m", "property": "infrared spectrum", "method": {"name": "r²SCAN, from the harmonic vibrations at Γ and the Born charges, with those charges from Berry phases, and with the electronic permittivity in HSE06", "program": "dft", "known_error": "In our tests of r²SCAN on 200 measured infrared and Raman lines of 41 crystals, half of the frequencies were within 1.6% and nine in ten within 7%, soft ones worst, but no intensity was compared with a measurement; none of those tests was on a magnet."}, "notes": ["In our tests HSE06's electronic permittivity was 5% below the measured one in MnO, and 7 to 25% below PBEsol+U's in four oxides.", "By symmetry, the optical modes are 25Ag + 20Bg, seen in Raman spectra alone; and 17Au + 25Bu, seen in infrared spectra alone.", "Only a few kinds of bond are examined in naming a mode's motion, so it may also stretch others.", "The lines are at their harmonic, transverse frequencies. Stability away from Γ wasn't calculated. Intensities are areas, averaged over directions and for a mole of the formula as it's written. A relative one has the largest as 100, and is null where symmetry forbids the line. Brackets give the direction of the field that is absorbed. Only the main shares of the kinetic energy are given.", "The remaining notes are on the crystal's structure and ground state.", "r²SCAN can choose the wrong magnetic order, or give one to a crystal that really has none."], "caution": "Some of these results are doubtful; see the notes after them.", "structure": {"cell": {"a": 9.785, "b": 7.999, "c": 9.714, "beta": 119.28}, "sites": [["Cu", "4g", 0, 0.1893, 0], ["Zn", "4i", 0.1529, 0, 0.6111], ["Zn", "8j", 0.0115, 0.3044, 0.3317], ["P", "4i", 0.2415, 0, 0.3576], ["P", "4i", 0.2981, 0, 0.9989], ["O", "4h", 0, 0.179, 0.5], ["O", "4i", 0.1416, 0, 0.0055], ["O", "4i", 0.2666, 0, 0.8307], ["O", "4i", 0.3118, 0, 0.5431], ["O", "4i", 0.3821, 0, 0.3289], ["O", "8j", 0.1022, 0.3426, 0.9159], ["O", "8j", 0.1477, 0.1594, 0.2891]], "relaxed_in": "r²SCAN", "starting_structure": "a calculated one from the Materials Project"}, "values": {"infrared_active_lines": 42, "strongest_line_cm-1": 955, "its_intensity_km_per_mol": 1512, "total_intensity_km_per_mol": 10144, "highest_polar_longitudinal_frequency_cm-1": 1211, "lines": [{"frequency_cm-1": 32, "symmetry": "Au (∥ b)", "relative_intensity": 6, "raman_active": false, "kinetic_energy": "Zn 48%, O 40%"}, {"frequency_cm-1": 39, "symmetry": "Bg", "relative_intensity": null, "raman_active": true, "kinetic_energy": "Zn 61%, O 19%, Cu 18%"}, {"frequency_cm-1": 62, "symmetry": "Bg", "relative_intensity": null, "raman_active": true, "kinetic_energy": "Cu 65%, Zn 26%"}, {"frequency_cm-1": 74, "symmetry": "Bu (⊥ b)", "relative_intensity": 1, "raman_active": false, "kinetic_energy": "O 30%, Cu 30%, Zn 28%"}, {"frequency_cm-1": 92, "symmetry": "Bg", "relative_intensity": null, "raman_active": true, "kinetic_energy": "O 49%, Zn 43%"}, {"frequency_cm-1": 96, "symmetry": "Ag", "relative_intensity": null, "raman_active": true, "kinetic_energy": "Zn 84%"}, {"frequency_cm-1": 96, "symmetry": "Bu (⊥ b)", "relative_intensity": 14, "raman_active": false, "kinetic_energy": "Cu 59%, O 21%, Zn 17%"}, {"frequency_cm-1": 101, "symmetry": "Au (∥ b)", "relative_intensity": 0, "raman_active": false, "kinetic_energy": "O 42%, Zn 39%"}, {"frequency_cm-1": 106, "symmetry": "Bg", "relative_intensity": null, "raman_active": true, "kinetic_energy": "Zn 57%, O 28%"}, {"frequency_cm-1": 106, "symmetry": "Au (∥ b)", "relative_intensity": 1, "raman_active": false, "kinetic_energy": "Zn 52%, Cu 22%, O 21%"}, {"frequency_cm-1": 112, "symmetry": "Bg", "relative_intensity": null, "raman_active": true, "kinetic_energy": "Zn 48%, O 38%"}, {"frequency_cm-1": 128, "symmetry": "Au (∥ b)", "relative_intensity": 2, "raman_active": false, "kinetic_energy": "Zn 51%, O 44%"}, {"frequency_cm-1": 134, "symmetry": "Ag", "relative_intensity": null, "raman_active": true, "kinetic_energy": "Zn 57%, O 26%, P 16%"}, {"frequency_cm-1": 137, "symmetry": "Bu (⊥ b)", "relative_intensity": 8, "raman_active": false, "kinetic_energy": "O 53%, Zn 35%"}, {"frequency_cm-1": 138, "symmetry": "Bg", "relative_intensity": null, "raman_active": true, "kinetic_energy": "Zn 75%, O 21%"}, {"frequency_cm-1": 144, "symmetry": "Bu (⊥ b)", "relative_intensity": 2, "raman_active": false, "kinetic_energy": "Zn 67%, O 15%"}, {"frequency_cm-1": 151, "symmetry": "Ag", "relative_intensity": null, "raman_active": true, "kinetic_energy": "Zn 54%, O 33%"}, {"frequency_cm-1": 155, "symmetry": "Ag", "relative_intensity": null, "raman_active": true, "kinetic_energy": "O 63%, Zn 28%"}, {"frequency_cm-1": 160, "symmetry": "Bg", "relative_intensity": null, "raman_active": true, "kinetic_energy": "O 59%, Zn 33%"}, {"frequency_cm-1": 161, "symmetry": "Au (∥ b)", "relative_intensity": 0, "raman_active": false, "kinetic_energy": "O 58%, Zn 26%"}, {"frequency_cm-1": 166, "symmetry": "Bu (⊥ b)", "relative_intensity": 7, "raman_active": false, "kinetic_energy": "Zn 67%, O 24%"}, {"frequency_cm-1": 167, "symmetry": "Bg", "relative_intensity": null, "raman_active": true, "kinetic_energy": "Cu 56%, O 30%"}, {"frequency_cm-1": 178, "symmetry": "Ag", "relative_intensity": null, "raman_active": true, "kinetic_energy": "Zn 78%"}, {"frequency_cm-1": 185, "symmetry": "Bu (⊥ b)", "relative_intensity": 0, "raman_active": false, "kinetic_energy": "Zn 83%"}, {"frequency_cm-1": 191, "symmetry": "Bg", "relative_intensity": null, "raman_active": true, "kinetic_energy": "O 69%, P 15%"}, {"frequency_cm-1": 195, "symmetry": "Ag", "relative_intensity": null, "raman_active": true, "kinetic_energy": "Cu 48%, O 30%"}, {"frequency_cm-1": 213, "symmetry": "Ag", "relative_intensity": null, "raman_active": true, "kinetic_energy": "O 57%, P 23%", "motion": "shifts PO₄ groups"}, {"frequency_cm-1": 219, "symmetry": "Bu (⊥ b)", "relative_intensity": 11, "raman_active": false, "kinetic_energy": "O 47%, Cu 23%, Zn 16%"}, {"frequency_cm-1": 223, "symmetry": "Au (∥ b)", "relative_intensity": 3, "raman_active": false, "kinetic_energy": "O 83%", "motion": "turns PO₄ groups"}, {"frequency_cm-1": 226, "symmetry": "Bg", "relative_intensity": null, "raman_active": true, "kinetic_energy": "O 91%", "motion": "turns PO₄ groups"}, {"frequency_cm-1": 235, "symmetry": "Au (∥ b)", "relative_intensity": 4, "raman_active": false, "kinetic_energy": "O 88%", "motion": "turns PO₄ groups"}, {"frequency_cm-1": 238, "symmetry": "Au (∥ b)", "relative_intensity": 2, "raman_active": false, "kinetic_energy": "Zn 87%"}, {"frequency_cm-1": 266, "symmetry": "Ag", "relative_intensity": null, "raman_active": true, "kinetic_energy": "Zn 77%, O 17%"}, {"frequency_cm-1": 275, "symmetry": "Bu (⊥ b)", "relative_intensity": 11, "raman_active": false, "kinetic_energy": "O 58%, Cu 28%"}, {"frequency_cm-1": 284, "symmetry": "Ag", "relative_intensity": null, "raman_active": true, "kinetic_energy": "O 55%, Cu 23%"}, {"frequency_cm-1": 305, "symmetry": "Bu (⊥ b)", "relative_intensity": 13, "raman_active": false, "kinetic_energy": "O 82%"}, {"frequency_cm-1": 307, "symmetry": "Ag", "relative_intensity": null, "raman_active": true, "kinetic_energy": "O 80%", "motion": "turns PO₄ groups"}, {"frequency_cm-1": 328, "symmetry": "Bu (⊥ b)", "relative_intensity": 12, "raman_active": false, "kinetic_energy": "O 55%, Zn 36%", "motion": "stretches Zn–O"}, {"frequency_cm-1": 333, "symmetry": "Ag", "relative_intensity": null, "raman_active": true, "kinetic_energy": "O 60%, Zn 32%"}, {"frequency_cm-1": 344, "symmetry": "Au (∥ b)", "relative_intensity": 14, "raman_active": false, "kinetic_energy": "O 58%, Cu 24%"}, {"frequency_cm-1": 350, "symmetry": "Bu (⊥ b)", "relative_intensity": 13, "raman_active": false, "kinetic_energy": "O 62%, P 18%, Zn 16%"}, {"frequency_cm-1": 355, "symmetry": "Bg", "relative_intensity": null, "raman_active": true, "kinetic_energy": "O 67%, P 16%"}, {"frequency_cm-1": 362, "symmetry": "Ag", "relative_intensity": null, "raman_active": true, "kinetic_energy": "O 55%, Zn 29%, P 15%"}, {"frequency_cm-1": 383, "symmetry": "Bg", "relative_intensity": null, "raman_active": true, "kinetic_energy": "O 82%, Zn 17%", "motion": "stretches Zn–O"}, {"frequency_cm-1": 392, "symmetry": "Bu (⊥ b)", "relative_intensity": 1, "raman_active": false, "kinetic_energy": "O 97%", "motion": "bends PO₄ groups"}, {"frequency_cm-1": 397, "symmetry": "Ag", "relative_intensity": null, "raman_active": true, "kinetic_energy": "O 95%", "motion": "bends PO₄ groups"}, {"frequency_cm-1": 401, "symmetry": "Au (∥ b)", "relative_intensity": 13, "raman_active": false, "kinetic_energy": "O 69%, Zn 23%", "motion": "stretches Zn–O"}, {"frequency_cm-1": 408, "symmetry": "Bg", "relative_intensity": null, "raman_active": true, "kinetic_energy": "O 81%", "motion": "stretches Zn–O"}, {"frequency_cm-1": 430, "symmetry": "Bu (⊥ b)", "relative_intensity": 11, "raman_active": false, "kinetic_energy": "O 86%", "motion": "stretches Zn–O"}, {"frequency_cm-1": 437, "symmetry": "Bg", "relative_intensity": null, "raman_active": true, "kinetic_energy": "O 91%", "motion": "stretches Zn–O"}, {"frequency_cm-1": 443, "symmetry": "Au (∥ b)", "relative_intensity": 0, "raman_active": false, "kinetic_energy": "O 99%", "motion": "bends PO₄ groups"}, {"frequency_cm-1": 451, "symmetry": "Bu (⊥ b)", "relative_intensity": 3, "raman_active": false, "kinetic_energy": "O 78%", "motion": "stretches Zn–O"}, {"frequency_cm-1": 460, "symmetry": "Bg", "relative_intensity": null, "raman_active": true, "kinetic_energy": "O 94%", "motion": "bends PO₄ groups"}, {"frequency_cm-1": 471, "symmetry": "Ag", "relative_intensity": null, "raman_active": true, "kinetic_energy": "O 71%, P 22%", "motion": "bends PO₄ groups"}, {"frequency_cm-1": 486, "symmetry": "Au (∥ b)", "relative_intensity": 23, "raman_active": false, "kinetic_energy": "O 83%", "motion": "stretches Zn–O"}, {"frequency_cm-1": 501, "symmetry": "Au (∥ b)", "relative_intensity": 0, "raman_active": false, "kinetic_energy": "O 96%", "motion": "bends PO₄ groups"}, {"frequency_cm-1": 513, "symmetry": "Bu (⊥ b)", "relative_intensity": 13, "raman_active": false, "kinetic_energy": "O 74%, P 21%", "motion": "bends PO₄ groups"}, {"frequency_cm-1": 521, "symmetry": "Bg", "relative_intensity": null, "raman_active": true, "kinetic_energy": "O 95%", "motion": "stretches Zn–O"}, {"frequency_cm-1": 526, "symmetry": "Bu (⊥ b)", "relative_intensity": 13, "raman_active": false, "kinetic_energy": "O 81%", "motion": "stretches Zn–O"}, {"frequency_cm-1": 542, "symmetry": "Ag", "relative_intensity": null, "raman_active": true, "kinetic_energy": "O 67%, P 30%", "motion": "bends PO₄ groups"}, {"frequency_cm-1": 558, "symmetry": "Au (∥ b)", "relative_intensity": 9, "raman_active": false, "kinetic_energy": "O 74%, P 26%", "motion": "bends PO₄ groups"}, {"frequency_cm-1": 562, "symmetry": "Ag", "relative_intensity": null, "raman_active": true, "kinetic_energy": "O 86%", "motion": "stretches Zn–O"}, {"frequency_cm-1": 567, "symmetry": "Bu (⊥ b)", "relative_intensity": 11, "raman_active": false, "kinetic_energy": "O 70%, P 27%", "motion": "bends PO₄ groups"}, {"frequency_cm-1": 573, "symmetry": "Bg", "relative_intensity": null, "raman_active": true, "kinetic_energy": "O 81%, P 18%", "motion": "bends PO₄ groups"}, {"frequency_cm-1": 581, "symmetry": "Ag", "relative_intensity": null, "raman_active": true, "kinetic_energy": "O 79%, P 18%", "motion": "bends PO₄ groups"}, {"frequency_cm-1": 605, "symmetry": "Bu (⊥ b)", "relative_intensity": 9, "raman_active": false, "kinetic_energy": "O 80%, P 18%", "motion": "bends PO₄ groups"}, {"frequency_cm-1": 606, "symmetry": "Bg", "relative_intensity": null, "raman_active": true, "kinetic_energy": "O 81%, P 19%", "motion": "bends PO₄ groups"}, {"frequency_cm-1": 617, "symmetry": "Ag", "relative_intensity": null, "raman_active": true, "kinetic_energy": "O 86%", "motion": "bends PO₄ groups"}, {"frequency_cm-1": 620, "symmetry": "Au (∥ b)", "relative_intensity": 3, "raman_active": false, "kinetic_energy": "O 83%, P 16%", "motion": "bends PO₄ groups"}, {"frequency_cm-1": 625, "symmetry": "Bu (⊥ b)", "relative_intensity": 9, "raman_active": false, "kinetic_energy": "O 76%, P 22%", "motion": "bends PO₄ groups"}, {"frequency_cm-1": 627, "symmetry": "Ag", "relative_intensity": null, "raman_active": true, "kinetic_energy": "O 73%, P 23%", "motion": "bends PO₄ groups"}, {"frequency_cm-1": 879, "symmetry": "Ag", "relative_intensity": null, "raman_active": true, "kinetic_energy": "O 68%, P 32%", "motion": "stretches P–O antisymmetrically"}, {"frequency_cm-1": 890, "symmetry": "Bu (⊥ b)", "relative_intensity": 63, "raman_active": false, "kinetic_energy": "O 71%, P 29%", "motion": "stretches P–O"}, {"frequency_cm-1": 900, "symmetry": "Bu (⊥ b)", "relative_intensity": 48, "raman_active": false, "kinetic_energy": "O 74%, P 26%", "motion": "stretches P–O"}, {"frequency_cm-1": 932, "symmetry": "Ag", "relative_intensity": null, "raman_active": true, "kinetic_energy": "O 83%, P 17%", "motion": "stretches P–O"}, {"frequency_cm-1": 935, "symmetry": "Ag", "relative_intensity": null, "raman_active": true, "kinetic_energy": "O 68%, P 32%", "motion": "stretches P–O antisymmetrically"}, {"frequency_cm-1": 944, "symmetry": "Bu (⊥ b)", "relative_intensity": 49, "raman_active": false, "kinetic_energy": "O 79%, P 21%", "motion": "stretches P–O"}, {"frequency_cm-1": 949, "symmetry": "Bg", "relative_intensity": null, "raman_active": true, "kinetic_energy": "O 57%, P 43%", "motion": "stretches P–O antisymmetrically"}, {"frequency_cm-1": 955, "symmetry": "Au (∥ b)", "relative_intensity": 100, "raman_active": false, "kinetic_energy": "O 61%, P 39%", "motion": "stretches P–O antisymmetrically"}, {"frequency_cm-1": 1017, "symmetry": "Ag", "relative_intensity": null, "raman_active": true, "kinetic_energy": "O 91%", "motion": "stretches P–O"}, {"frequency_cm-1": 1043, "symmetry": "Bu (⊥ b)", "relative_intensity": 31, "raman_active": false, "kinetic_energy": "O 83%, P 17%", "motion": "stretches P–O"}, {"frequency_cm-1": 1071, "symmetry": "Bu (⊥ b)", "relative_intensity": 63, "raman_active": false, "kinetic_energy": "O 61%, P 39%", "motion": "stretches P–O antisymmetrically"}, {"frequency_cm-1": 1078, "symmetry": "Ag", "relative_intensity": null, "raman_active": true, "kinetic_energy": "O 60%, P 40%", "motion": "stretches P–O antisymmetrically"}, {"frequency_cm-1": 1114, "symmetry": "Bg", "relative_intensity": null, "raman_active": true, "kinetic_energy": "O 59%, P 41%", "motion": "stretches P–O antisymmetrically"}, {"frequency_cm-1": 1119, "symmetry": "Au (∥ b)", "relative_intensity": 35, "raman_active": false, "kinetic_energy": "O 60%, P 40%", "motion": "stretches P–O antisymmetrically"}, {"frequency_cm-1": 1173, "symmetry": "Bu (⊥ b)", "relative_intensity": 41, "raman_active": false, "kinetic_energy": "O 69%, P 31%", "motion": "stretches P–O antisymmetrically"}, {"frequency_cm-1": 1174, "symmetry": "Ag", "relative_intensity": null, "raman_active": true, "kinetic_energy": "O 70%, P 29%", "motion": "stretches P–O antisymmetrically"}]}, "ground_state": {"method": "r²SCAN", "program": "dft", "energy_above_hull_meV_per_atom": 36, "magnetic_order": "antiferromagnetic"}, "notes_on_the_results": {"notes": ["The Born charges, as means over directions and each element's atoms, are 2.31 for Cu, 2.24 for Zn, 3.82 for P and −1.85 for O. A line's dipole needn't follow from the mean Born charges, since their principal values run from −3.19 to −1.05 for O.", "The polar mode at 32 cm⁻¹ is so soft that it would need more k-points than we allow.", "The remaining notes are on the crystal's structure and ground state.", "Without a U, the gap in r²SCAN of a compound with moments on an open d shell can be several times too narrow."]}, "run_times": {"this_property": ["r²SCAN finite-difference Γ-point phonons with their ground state (60 atoms, 32 k-points, spin-polarised): 3.5 h on 16 vCPUs (AMD EPYC).", "r²SCAN single point with Berry-phase polarisation, 53 runs (60 atoms, 80 k-points, spin-polarised): 6.9 to 24 min each on 16 vCPUs (AMD EPYC), summing to 15 h.", "HSE06 single point (60 atoms, 16 k-points, spin-polarised): 2.8 min on 16 vCPUs (AMD EPYC).", "HSE06 DFPT permittivity and Born charges with their ground state (60 atoms, 16 k-points, further k-points of its own for the field's response, spin-polarised): 22 min on 32 vCPUs (AMD EPYC).", "Together these used 315 vCPU-hours."]}}